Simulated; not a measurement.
{"formula": "Nb2FeAu", "space_group": "P4/mmm", "property": "magnetocrystalline anisotropy and orbital moments", "method": {"name": "r²SCAN with spin–orbit coupling, in the projected form, by second variation, summed by tetrahedra", "program": "dft", "known_error": "On 20 ferromagnetic metals in our tests, given their measured structures and orders, it had the measured easy direction for 16 and the anisotropy constant within a factor of two for 10, but another order can reverse its sign. r²SCAN has no unique form for spins that can tilt. On 60 random magnets with small cells, in the DFT code but with smearing, older PAW data and coarser k-meshes, the spin–orbit part in its multicollinear form, which we trust less, differed from the projected form's by a median of 21%, and had the other sign for 6. In the projected form, second variation came within 10% of self-consistent runs for 56 of the 58 of those that had both."}, "notes": ["In the calculated order, spins are opposed in half of the Fe–Fe pairs at 2.91 Å and in all at 4.12 Å. The real crystal's pattern can be another.", "With so heavy an element, second variation can be a third off a self-consistent result.", "The anisotropy is for 0 K, and includes the dipolar energy. We haven't tested the orbital moments against measurements.", "The remaining notes are on the crystal's structure and ground state.", "r²SCAN puts the magnetic metals Cr, Fe and Co too low in energy beside many of their compounds, so one that has been made can seem unstable, most of all where that element is among its competing phases.", "r²SCAN can give a metal moments that are too large, or that the real one lacks, and can choose the wrong order."], "caution": "The crystal's structure or ground state is in some doubt; see the notes after the results.", "structure": {"cell": {"a": 2.91, "c": 7.6}, "sites": [["Nb", "2g", 0, 0, 0.218], ["Fe", "1c", 0.5, 0.5, 0], ["Au", "1d", 0.5, 0.5, 0.5]], "relaxed_in": "r²SCAN", "starting_structure": "a calculated one from the Alexandria database"}, "values": {"anisotropy_constant_MJ_per_m3": 0.83, "anisotropy_energy_meV_per_magnetic_atom": 0.33, "easy_axis": "c", "hard_axis": "b", "direction_is_clear_of_the_k_point_error": true, "orbital_moments_μB": {"spins along c": {"Fe": 0.048}, "spins along a": {"Fe": 0.034}}}, "ground_state": {"method": "r²SCAN", "program": "dft", "energy_above_hull_meV_per_atom": 112, "magnetic_order": "antiferromagnetic"}, "notes_on_the_results": {"notes": ["Spin–orbit coupling is added to the collinear state by second variation. In r²SCAN the spin moments within atomic spheres are Fe ±2.08 μB.", "The easiest direction is c. Spins along a cost 0.334 meV per magnetic atom more, and along b, the hardest, 0.446. The barrier between the first two is K = 0.83 MJ/m³, to within about 0.05 from the k-points and how they are summed. The order has less symmetry than the crystal, and this is for the domain whose spins are reversed by the shortest step along b and kept by that along a.", "In meV per magnetic atom, the energy along a less that along c is made of +0.360 from spin–orbit coupling in second variation with smearing, −0.009 from removing the smearing and −0.017 from the dipolar fields between the atoms (without a sample's shape). Half the change in each element's spin–orbit energy is Nb +0.240, Fe +0.188, Au −0.073. That splits what two elements cause together equally between them, and would add up to the first part if second order were exact.", "Orbital moments are means over a site's atoms, projected on orthogonalised (Löwdin) atomic orbitals, in second variation, and positive where parallel to the atom's spin.", "The dipolar part is summed over the spin density of the run without spin–orbit coupling. It leaves out each atom's field on itself, taking an atom to be all the points that lie nearest to it.", "In its projected form, r²SCAN sees the spin density only along the direction that is being tested, so a tilt of the spins away from that direction has no exchange field.", "The finest k-mesh has 12,285 points. The directions' energies are summed on it by tetrahedra, which have no smearing but converge more slowly with the k-mesh. The density, the spin and orbital moments and the elements' shares have a Gaussian smearing of 0.1 eV. The PAW data and the cutoff, of 561 eV, are the defaults of the DFT code.", "The remaining notes are on the crystal's structure and ground state.", "In its magnetic order, a distortion strains the crystal by up to 1.1%, which is averaged out in the structure that is given."]}, "run_times": {"this_property": ["r²SCAN single point (8 atoms, 455 k-points, spin-polarised): 38 s on 8 vCPUs (Intel Xeon).", "NumPy and SciPy, dipolar sum over the spin density: 4 s on 8 vCPUs (Intel Xeon).", "r²SCAN single point with force-theorem magnetic anisotropy, continued from the converged state, 2 runs (8 atoms, 455 k-points, spin-polarised): 5.5 min (3,640-point k-mesh for the non-self-consistent bands) and 6.9 min (12,285-point k-mesh for the non-self-consistent bands) on 8 vCPUs (Intel Xeon).", "Together these used 1.7 vCPU-hours."]}}